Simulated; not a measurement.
{"formula": "CaCdGe", "space_group": "P-62m", "property": "Seebeck coefficient against doping and temperature", "of": {"carriers": "electrons"}, "method": {"name": "Boltzmann equation at a constant relaxation time, on HSE06's bands with spin–orbit coupling, as our own script fitted them to its levels and r²SCAN's", "program": "The DFT code and BoltzTraP2 26.3.1", "known_error": "In our tests on five undoped semimetals at 300 K, it had the wrong sign in two, and missed the measured coefficients by 8 to 79 μV/K, while it gave another, Fe₂VAl, a false gap of about 1 eV. In later tests with the DFT code on ScAs and WSi₂, whose bands overlap by over 1 eV, it had the right signs, and missed their small coefficients by up to 7 μV/K. Our only test on a doped crystal whose bands overlap by over 0.1 eV in r²SCAN was Cu₃SbSe₄, which is really a semiconductor, and there it missed measured coefficients by up to 370 μV/K."}, "notes": ["BoltzTraP2 interpolated the bands from 357 k-points that symmetry leaves distinct, and misses further points near the edges by about 1 meV.", "Each mass is that of one parabolic band with as many electrons and the same conductivity or Seebeck coefficient. Those are of the electrons alone, and count the undoped crystal's own among them.", "The values without an axis are for grains of all orientations side by side.", "While one sign of carrier conducts, the coefficient depends on how the relaxation time changes with energy, and not on its length. The second set of values has scattering in proportion to the density of states, which in doped crystals missed measurements by more, nearly always falling short, and sometimes had the wrong sign. Among undoped semimetals it had the measured sign in CoSi, NbP, NbAs, TaAs and ScAs, but on r²SCAN's bands not in Fe₂VAl.", "Doping only moves the Fermi level in the static crystal's bands, which is crude at 10²¹ per cm³. Phonon drag and polarons are left out, and whether the crystal can be so doped or so heated isn't calculated."], "caution": "Some of these results are doubtful; see the notes after them.", "values": {"net_doping_per_cm3": [1e+18, 1e+19, 1e+20, 1e+21], "seebeck_coefficient_microvolt_per_K": {"300 K": [-8, -10, -58, -47], "600 K": [-49, -55, -102, -82], "900 K": [-72, -77, -114, -103]}, "seebeck_coefficient_with_scattering_by_density_of_states_microvolt_per_K": {"300 K": [-5, -7, 1, -32], "600 K": [2, 2, 4, -19], "900 K": [4, 4, 5, -13]}, "seebeck_coefficient_by_axis_microvolt_per_K": {"a": {"300 K": [-1, -2, -77, -46], "600 K": [-58, -66, -127, -79], "900 K": [-86, -92, -132, -99]}, "c": {"300 K": [-14, -16, -45, -48], "600 K": [-41, -46, -79, -85], "900 K": [-57, -61, -93, -108]}}, "conductivity_over_relaxation_time_1e18_per_ohm_m_s": {"300 K": [13, 13, 16, 96], "600 K": [15, 16, 20, 90], "900 K": [20, 20, 24, 83]}, "conductivity_over_relaxation_time_by_axis_1e18_per_ohm_m_s": {"a": {"300 K": [8.9, 8.9, 10, 92], "600 K": [11, 11, 15, 82], "900 K": [15, 15, 19, 74]}, "c": {"300 K": [21, 21, 29, 100], "600 K": [24, 24, 30, 100], "900 K": [29, 29, 34, 100]}}, "undoped_seebeck_coefficient_microvolt_per_K": {"300 K": -8, "600 K": -49, "900 K": -71}, "undoped_seebeck_coefficient_with_scattering_by_density_of_states_microvolt_per_K": {"300 K": -4, "600 K": 2, "900 K": 4}, "undoped_seebeck_coefficient_by_axis_microvolt_per_K": {"a": {"300 K": -1, "600 K": -58, "900 K": -86}, "c": {"300 K": -14, "600 K": -41, "900 K": -57}}, "undoped_conductivity_over_relaxation_time_1e18_per_ohm_m_s": {"300 K": 13, "600 K": 15, "900 K": 20}, "undoped_conductivity_over_relaxation_time_by_axis_1e18_per_ohm_m_s": {"a": {"300 K": 8.9, "600 K": 11, "900 K": 15}, "c": {"300 K": 21, "600 K": 24, "900 K": 29}}, "undoped_carriers_of_each_sign_per_cm3": {"300 K": 4.4e+19, "600 K": 6.1e+19, "900 K": 9.5e+19}, "fermi_level_above_the_conduction_band_bottom_eV": {"300 K": [0.17, 0.18, 0.26, 0.43], "600 K": [0.16, 0.17, 0.22, 0.42], "900 K": [0.13, 0.14, 0.19, 0.4]}, "conductivity_mass_in_electron_masses": {"300 K": [0.17, 0.17, 0.2, 0.29], "600 K": [0.2, 0.2, 0.22, 0.32], "900 K": [0.24, 0.25, 0.26, 0.34]}, "seebeck_mass_in_electron_masses": {"300 K": [0.28, 0.29, 0.6, 1.6], "600 K": [0.55, 0.57, 0.84, 1.4], "900 K": [0.86, 0.88, 1.0, 1.3]}, "highest_power_factor_over_relaxation_time_1e10_W_per_m_K2_s": {"300 K": 37, "600 K": 71, "900 K": 93}, "doping_at_that_power_factor_per_cm3": {"300 K": 4e+20, "600 K": 6e+20, "900 K": 7e+20}, "seebeck_coefficient_at_that_power_factor_microvolt_per_K": {"300 K": -89, "600 K": -110, "900 K": -121}, "overlap_of_these_bands_eV": 0.25}, "structure": {"cell": {"a": 7.305, "c": 4.472}, "sites": [["Ca", "3f", 0.4189, 0, 0], ["Cd", "3g", 0.7454, 0, 0.5], ["Ge", "1a", 0, 0, 0], ["Ge", "2d", "1/3", "2/3", 0.5]], "relaxed_in": "r²SCAN", "starting_structure": "a calculated one from the Materials Project"}, "ground_state": {"method": "r²SCAN", "program": "dft", "energy_above_hull_meV_per_atom": 0, "magnetic_order": "none"}, "notes_on_the_results": {"notes": ["The bands are r²SCAN's, corrected by a fit to HSE06's own levels at 51 k-points. Near the edges the fit misses a point that is left out of it by about 6 meV, on average.", "The bands have an overlap of 0.25 eV, against an overlap of 0.28 eV in r²SCAN with spin–orbit coupling. A narrow gap or an overlap can change much with the method, and these results with it. HSE06 was made self-consistent on a thin k-mesh, which can widen a narrow gap by about 0.05 eV.", "Within 0.3 eV of their bottom, the conduction bands have minima at K (2 valleys). Valleys with a barrier of under 15 meV between them count as one.", "If the real crystal has a gap, even HSE06 may leave it too narrow or closed, since the structure was relaxed without one, which can move the bonds that set it.", "The undoped crystal's own electrons and holes change the coefficient by 10 μV/K or more up to 10²⁰ per cm³ at 300 K, up to 10²⁰ at 600 K and up to 10²⁰ at 900 K, and the second set's often at heavier doping and lower temperature too. Those values hang on the overlap, and on giving electrons and holes the same relaxation time.", "The undoped values hang on the overlap, and the coefficient above all on the assumption that electrons and holes have the same relaxation time. At 600 and 900 K the two sets disagree even in its sign, so the bands alone don't settle it.", "The highest power factor is sought among the dopings of 10¹⁷ to 10²¹ per cm³ that give the coefficient the carriers' own sign, and leave the Fermi level within 0.5 eV of the overlap. At 300 K its coefficient is under 100 μV/K in size, so the carriers' own conduction of heat would leave a poor thermoelectric."]}, "run_times": {"this_property": ["r²SCAN+SOC single point with band energies, 7 runs (9 atoms, 324 k-points): from 14 s (bands at 9 k-points) to 47 s (bands at 91 k-points) on 16 vCPUs, summing to 4.4 min.", "Gaussian-process model of a hybrid's correction to the bands, 4 runs: 2 to 3 s each on 4 vCPUs (AMD EPYC), summing to 10 s.", "HSE06+SOC single point with band energies, 4 runs (9 atoms, 36 k-points, light settings): from 2.8 min to 6.2 min (both of those: bands at 9 k-points) on 16 vCPUs, summing to 16 min.", "BoltzTraP2, band interpolation and Boltzmann transport (9 atoms, 16 bands, 357 irreducible k-points): 24 s on 4 vCPUs (AMD EPYC).", "BoltzTraP2, band interpolation and search for valleys (9 atoms, 16 bands, 357 irreducible k-points): 18 s on 4 vCPUs (AMD EPYC).", "Together these used 5.5 vCPU-hours."]}}